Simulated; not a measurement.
{"formula": "KYbP2O7", "space_group": "P2_1/c", "property": "a calculation that gave no result", "of": {"calculation": "the dielectric response"}, "method": {"name": "the dielectric response, for the crystal as relaxed in r²SCAN", "program": "dft"}, "notes": ["Perturbation theory here doesn't take r²SCAN with spin. So this calculation moves atoms for the vibrations and the Born charges, and takes the electronic permittivity from HSE06, or failing that from PBEsol. It also repeats the whole in PBEsol, for comparison.", "The remaining notes are on the crystal's structure and ground state.", "r²SCAN binds trivalent Yb too weakly, by about 0.6 eV for each Yb atom beyond its usual error, and divalent YbCl₂ by 0.4, in our tests against measurement. It also puts Yb's filled 4f levels too high, which narrows the gap of a compound of divalent Yb or closes it.", "Beside the open 4f shell of trivalent Ce, Eu or Yb, the gap in r²SCAN usually opens at the 4f levels, and was 4 to 8 times too narrow in our tests on five oxides.", "With spin–orbit coupling a gap in r²SCAN is usually too narrow, so it needn't be nearer the real one than the gap without.", "r²SCAN can choose the wrong magnetic order, or give one to a crystal that really has none."], "caution": "The crystal's structure or ground state is in some doubt; see the notes after the results.", "structure": {"cell": {"a": 7.543, "b": 10.844, "c": 8.601, "beta": 107.43}, "sites": [["K", "4e", 0.1715, 0.1792, 0.0686], ["Yb", "4e", 0.2323, 0.5951, 0.2532], ["P", "4e", 0.131, 0.6028, 0.8139], ["P", "4e", 0.4461, 0.6437, 0.6939], ["O", "4e", 0.0124, -0.0017, 0.2099], ["O", "4e", 0.0717, 0.7298, 0.74], ["O", "4e", 0.1344, 0.5962, 0.9893], ["O", "4e", 0.3337, 0.6132, 0.5207], ["O", "4e", 0.3404, 0.5775, 0.8104], ["O", "4e", 0.3612, 0.087, 0.7572], ["O", "4e", 0.4581, 0.7197, 0.2358]], "relaxed_in": "r²SCAN", "starting_structure": "a measured one from the Crystallography Open Database"}, "ground_state": {"method": "r²SCAN", "program": "dft", "energy_above_hull_meV_per_atom": 0, "magnetic_order": "ferromagnetic", "kind_of_order_is_decided_in_this_method": false}, "notes_on_the_results": {"notes": ["The electrons did not reach self-consistency.", "The remaining notes are on the crystal's structure and ground state.", "The magnetic order is undecided, since the lowest states are too close to rank with confidence.", "The gap depends on the order: in r²SCAN and on the same k-points, another state, with opposed spins and no net moment, has a gap that is 0.07 eV wider.", "The ground state's band edges weren't searched for again with spin–orbit coupling, so its gap with that may be too wide."]}, "run_times": {"this_calculation": ["r²SCAN finite-difference Γ-point phonons with their ground state, with its SCF unconverged (44 atoms, 40 k-points, spin-polarised): 6.2 min on 16 vCPUs (AMD EPYC).", "r²SCAN single point with Berry-phase polarisation, 10 runs (44 atoms, 100 k-points, spin-polarised): 16 to 43 min each on 16 vCPUs (AMD EPYC), summing to 6.0 h.", "r²SCAN single point with Berry-phase polarisation, 2 runs (44 atoms, 100 k-points, spin-polarised): 19 to 28 min each on 32 vCPUs.", "r²SCAN single point with Berry-phase polarisation, with its SCF unconverged, 36 runs (44 atoms, 100 k-points, spin-polarised): 25 to 47 min each on 16 vCPUs (AMD EPYC), summing to 19 h.", "Together these used 430 vCPU-hours."]}}